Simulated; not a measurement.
{"material": "amorphous SiO₂/largely crystalline HfO₂ with an oxide layer of 50% Ce and 50% Nb", "family": "dipole layers between amorphous silica and largely crystalline hafnia", "design": {"dopant": "Nb", "codopant": "Ce", "share": 50}, "added_cations_1e14_per_cm2": {"Ce": 3.63, "Nb": 3.63}, "method": "Learned potentials made this structure. NEP89 quenched the two films, and PET-MAD relaxed them, and then, with every mass set to 25 u, melted the middle of the stack at 5000 K, held it at 3200 K for 4.5 ps, cooled it to 1400 K in 9 ps and then to 100 K, and relaxed it. r²SCAN at 500 eV (PAW, Γ point, dipole correction) then relaxed it for up to 12 steps, towards 0.12 eV/Å. Atoms tagged 0 stayed where the potentials put them, and those tagged 2 moved as one body. The undoped stacks' and crystalline oxides' values were calculated beforehand in the DFT code, with the same PAW files. A threshold shift is the vacuum step of a blank, which is the same stack with a layer of HfO₂, less this stack's.", "check_against_measurements": "This method missed its check: for six elements, differences between mean shifts were 0.32 V off, where 0.25 was allowed and predicting no change gives 0.44. That supports a large change's direction, and not its size. The other quantities are unchecked. No measured shift was compared for Ce. No measured shift was compared for Nb.", "limits": "There is no silicon channel, gate metal or fixed charge, and the layer was put at the interface by hand. The potentials have no explicit long-range electrostatics. PET-MAD's energies favour large dipoles more than r²SCAN's do, so it probably exaggerates differences between layers. The slab's free faces can set its gap. The melt's height is fixed by an assumed volume for each oxide, which the added thickness mostly repeats.", "note": "This is one small glass. Its step scatters from glass to glass by 0.6 to 1.2 V, depending on the layer, so only the mean of many is a prediction. A state's shares are as the DFT code divides it among the atoms, and another division would give other shares.", "zero_of_the_shifts": "The blank only adds HfO₂ to HfO₂, which should shift nothing, yet its vacuum step lies 0.26 ± 0.05 V from that of the stack with no layer, for an unknown cause. So the zero of these shifts is unsure by about that much, and those from the blank were mostly more negative than the measured ones.", "threshold_shift_of_all_cells_V": {"mean": -0.477, "standard_error": 0.052, "cells": 123, "mean_from_the_stack_with_no_layer": -0.204}, "r2SCAN": {"vacuum_step_hafnia_less_silica_eV": -1.111, "slab_gap_eV": 1.151, "highest_filled_state_shares": {"O": 0.93, "Si": 0.0, "Hf": 0.06, "Ce": 0.01, "Nb": 0.0}, "lowest_empty_state_shares": {"O": 0.03, "Si": 0.0, "Hf": 0.0, "Ce": 0.97, "Nb": 0.0}, "threshold_shift_V": -0.507, "largest_force_left_eV_per_angstrom": 0.111, "dopants": {"Ce": {"effective_coordination_number": 4.62, "oxygen_bond_angstrom": 2.196, "share_of_its_oxygens_on_Si": 0.35, "share_of_its_oxygens_on_Hf": 0.41}, "Nb": {"effective_coordination_number": 4.8, "oxygen_bond_angstrom": 1.935, "share_of_its_oxygens_on_Si": 0.11, "share_of_its_oxygens_on_Hf": 0.61}}, "Si_O_Si_bridges": 44, "oxygens_on_one_Si": 8, "O_O_bonds": 0}, "structure_from_the_learned_potentials": {"cell_angstrom": [10.5, 10.5, 29.0], "elements": "O O O O Si O Si O O O O O Si O O Si Si Si O Si Si O O O Si O Si O O Si O O O Si O O O O O Si Si O O Si O O O O O Si Si O O O O O O Si Si O Si O O O Si Si O O Si O O Si O O Hf Hf O O O O O O O O O Hf Hf O Hf O Hf Hf Hf Hf O O Hf O Hf O O O O O O O O Hf Hf O Hf Hf Hf O O O Hf O O O O O O Hf O Hf O O O O O O Hf Hf O O O Hf O O O O Hf Hf Ce O O Nb O O Ce O O Ce O O O O Ce O Nb Nb O O O Nb O O O O", "tags": "10110000110111101011100100001110110111110001000101110100000011100101001011211212112221121211122221221211121222221122222121121111121221211112221211111111111111111111111111", "positions_angstrom": [[3.978, 7.715, 10.356], [8.443, 6.073, 7.547], [2.578, 5.519, 9.94], [4.146, 7.99, 13.034], [9.724, 2.888, 8.028], [2.887, 0.908, 7.732], [4.263, 3.494, 6.7], [10.034, 6.24, 5.537], [0.883, 9.007, 9.81], [0.098, 9.106, 12.391], [4.219, 4.968, 6.034], [1.309, 5.66, 12.25], [3.705, 1.732, 8.944], [5.235, 5.446, 9.677], [8.684, 5.565, 13.254], [7.697, 0.242, 5.558], [3.028, 2.28, 11.997], [8.454, 5.959, 5.914], [7.185, 1.014, 11.044], [7.048, 5.562, 13.468], [2.002, 4.677, 11.17], [3.634, 6.554, 7.895], [2.22, 6.694, 5.731], [9.244, 2.535, 11.81], [1.938, 1.7, 6.646], [7.77, 4.581, 5.323], [6.352, 8.117, 5.817], [4.83, 7.526, 5.673], [10.1, 6.58, 10.013], [5.959, 0.181, 10.38], [7.851, 5.703, 9.963], [3.028, 2.708, 5.944], [8.924, 8.846, 8.726], [9.161, 5.722, 8.991], [8.655, 2.882, 6.841], [8.982, 2.079, 9.269], [4.037, 1.599, 13.016], [6.801, 4.172, 14.304], [3.026, 1.766, 10.421], [8.089, 2.288, 10.632], [7.491, 9.409, 8.201], [9.236, 10.458, 5.114], [0.541, 7.594, 7.632], [0.996, 9.806, 11.213], [6.641, 9.567, 5.085], [3.904, 3.24, 8.293], [10.012, 4.357, 8.663], [6.666, 9.532, 9.541], [6.643, 8.289, 7.4], [3.886, 6.341, 9.476], [6.53, 5.003, 10.53], [0.399, 0.764, 10.814], [7.672, 0.173, 7.192], [6.277, 5.476, 12.045], [0.144, 10.117, 7.399], [0.609, 8.67, 5.23], [5.844, 3.1, 6.529], [0.024, 8.908, 8.48], [0.727, 7.261, 6.031], [7.322, 1.73, 5.006], [0.34, 2.244, 11.485], [10.014, 5.03, 16.368], [2.017, 5.516, 16.183], [1.306, 0.767, 5.474], [0.179, 10.134, 5.769], [3.931, 8.748, 11.624], [0.671, 2.4, 7.447], [0.891, 3.558, 10.687], [3.73, 6.478, 6.298], [7.495, 7.1, 5.271], [5.136, 1.05, 9.274], [7.357, 3.101, 5.912], [8.031, 3.872, 19.107], [2.892, 2.14, 16.459], [7.37, 7.152, 23.566], [6.216, 3.542, 19.86], [8.004, 8.962, 16.783], [8.518, 1.902, 23.994], [0.023, 3.441, 18.241], [8.844, 3.653, 22.181], [2.295, 7.662, 18.134], [7.31, 0.691, 18.096], [3.268, 5.398, 23.992], [0.87, 3.649, 21.988], [0.831, 8.901, 23.947], [0.965, 0.148, 19.864], [8.869, 1.94, 18.718], [8.519, 8.9, 23.994], [3.545, 1.889, 18.523], [6.119, 3.654, 21.982], [1.402, 3.703, 16.659], [1.242, 3.748, 19.937], [1.165, 7.076, 19.873], [7.37, 3.652, 23.568], [3.274, 8.906, 23.991], [6.078, 8.903, 23.936], [4.71, 8.904, 22.461], [7.472, 9.036, 19.756], [9.962, 8.902, 22.472], [3.273, 1.902, 23.99], [2.57, 3.684, 18.374], [3.59, 3.652, 22.173], [10.273, 8.795, 20.269], [7.461, 4.688, 16.756], [2.23, 5.483, 20.216], [3.594, 7.153, 22.181], [10.213, 1.903, 20.352], [4.709, 1.904, 22.461], [7.373, 0.151, 23.568], [0.829, 1.904, 23.949], [9.961, 1.903, 22.473], [2.123, 3.651, 23.571], [6.291, 0.2, 19.809], [4.785, 0.095, 18.346], [8.842, 7.155, 22.176], [6.073, 5.403, 23.938], [2.123, 7.152, 23.572], [6.12, 7.151, 21.98], [0.872, 7.155, 21.987], [7.88, 6.787, 18.744], [3.593, 0.155, 22.174], [5.495, 5.418, 20.225], [0.466, 7.513, 14.505], [2.128, 0.152, 23.573], [5.288, 3.304, 18.018], [6.19, 7.284, 19.729], [7.453, 1.804, 20.248], [2.205, 1.856, 20.056], [4.883, 1.941, 20.252], [0.826, 5.406, 23.94], [5.333, 9.592, 15.239], [8.516, 5.405, 23.991], [4.707, 5.402, 22.463], [9.138, 5.298, 18.206], [6.077, 1.905, 23.935], [4.942, 8.967, 20.362], [2.346, 8.902, 20.264], [4.863, 7.68, 14.845], [10.178, 5.381, 20.162], [8.846, 0.152, 22.182], [0.872, 0.151, 21.992], [6.121, 0.151, 21.981], [9.048, 8.695, 18.447], [9.957, 5.405, 22.467], [7.339, 0.222, 15.991], [5.07, 9.908, 11.47], [0.332, 9.033, 16.472], [1.451, 7.278, 16.315], [2.544, 9.613, 11.635], [10.401, 7.042, 18.119], [9.044, 3.636, 15.072], [5.623, 2.092, 15.587], [2.364, 0.046, 18.307], [10.133, 6.835, 12.18], [1.762, 10.461, 14.515], [6.947, 3.43, 10.486], [1.501, 2.074, 12.613], [2.989, 8.019, 15.681], [3.794, 0.834, 14.994], [4.845, 5.504, 15.772], [3.601, 9.009, 18.801], [5.827, 4.031, 16.207], [6.578, 6.906, 14.206], [4.954, 7.734, 18.22], [8.623, 2.154, 16.549], [0.207, 9.506, 14.651], [3.241, 3.889, 11.879], [9.121, 10.459, 14.578], [9.913, 0.13, 18.518], [0.457, 2.928, 15.086]]}, "structure_after_r2SCAN": {"cell_angstrom": [10.5, 10.5, 29.0], "elements": "O O O O Si O Si O O O O O Si O O Si Si Si O Si Si O O O Si O Si O O Si O O O Si O O O O O Si Si O O Si O O O O O Si Si O O O O O O Si Si O Si O O O Si Si O O Si O O Si O O Hf Hf O O O O O O O O O Hf Hf O Hf O Hf Hf Hf Hf O O Hf O Hf O O O O O O O O Hf Hf O Hf Hf Hf O O O Hf O O O O O O Hf O Hf O O O O O O Hf Hf O O O Hf O O O O Hf Hf Ce O O Nb O O Ce O O Ce O O O O Ce O Nb Nb O O O Nb O O O O", "tags": "10110000110111101011100100001110110111110001000101110100000011100101001011211212112221121211122221221211121222221122222121121111121221211112221211111111111111111111111111", "positions_angstrom": [[4.0, 7.725, 10.311], [8.443, 6.073, 7.547], [2.555, 5.566, 9.948], [4.032, 7.92, 12.98], [9.724, 2.888, 8.028], [2.887, 0.908, 7.732], [4.263, 3.494, 6.7], [10.034, 6.24, 5.537], [0.936, 9.061, 9.755], [-0.022, 9.132, 12.223], [4.219, 4.968, 6.034], [1.224, 5.699, 12.256], [3.694, 1.738, 8.928], [5.234, 5.425, 9.559], [8.464, 5.526, 13.135], [7.697, 0.242, 5.558], [3.039, 2.35, 11.918], [8.454, 5.959, 5.914], [7.154, 1.049, 11.076], [6.834, 5.611, 13.364], [1.962, 4.744, 11.181], [3.634, 6.554, 7.895], [2.22, 6.694, 5.731], [9.231, 2.557, 11.834], [1.938, 1.7, 6.646], [7.77, 4.581, 5.323], [6.352, 8.117, 5.817], [4.83, 7.526, 5.673], [10.116, 6.609, 9.965], [5.945, 0.182, 10.406], [7.871, 5.721, 9.961], [3.028, 2.708, 5.944], [8.925, 8.843, 8.73], [9.171, 5.725, 8.973], [8.655, 2.882, 6.841], [8.963, 2.103, 9.283], [4.071, 1.602, 12.852], [6.489, 4.153, 14.041], [2.956, 1.826, 10.362], [8.07, 2.312, 10.642], [7.491, 9.409, 8.201], [9.236, 10.458, 5.114], [0.541, 7.594, 7.632], [0.996, 9.838, 11.159], [6.641, 9.567, 5.085], [3.904, 3.24, 8.293], [10.012, 4.357, 8.663], [6.69, 9.569, 9.552], [6.643, 8.289, 7.4], [3.883, 6.341, 9.461], [6.506, 5.05, 10.469], [0.408, 0.816, 10.82], [7.672, 0.173, 7.192], [6.133, 5.65, 11.909], [0.144, 10.117, 7.399], [0.609, 8.67, 5.23], [5.844, 3.1, 6.529], [0.024, 8.908, 8.48], [0.727, 7.261, 6.031], [7.322, 1.73, 5.006], [0.347, 2.29, 11.498], [9.56, 4.857, 15.961], [1.532, 5.535, 15.804], [1.306, 0.767, 5.474], [0.179, 10.134, 5.769], [3.908, 8.725, 11.596], [0.671, 2.4, 7.447], [0.843, 3.624, 10.706], [3.73, 6.478, 6.298], [7.495, 7.1, 5.271], [5.109, 1.048, 9.309], [7.357, 3.101, 5.912], [7.632, 3.864, 18.782], [2.561, 2.156, 16.1], [6.907, 7.14, 23.186], [5.805, 3.544, 19.505], [7.782, 8.884, 16.333], [8.055, 1.891, 23.614], [-0.398, 3.429, 17.888], [8.381, 3.642, 21.801], [1.919, 7.577, 17.826], [7.015, 0.47, 17.793], [2.805, 5.387, 23.612], [0.408, 3.638, 21.609], [0.368, 8.89, 23.567], [0.554, 0.139, 19.495], [8.45, 1.917, 18.383], [8.056, 8.889, 23.615], [3.132, 1.897, 18.182], [5.656, 3.643, 21.602], [0.987, 3.708, 16.308], [0.802, 3.746, 19.576], [0.706, 7.046, 19.514], [6.908, 3.64, 23.188], [2.811, 8.894, 23.611], [5.615, 8.892, 23.556], [4.247, 8.893, 22.081], [6.994, 8.981, 19.472], [9.499, 8.891, 22.092], [2.81, 1.891, 23.61], [2.146, 3.685, 18.007], [3.127, 3.64, 21.794], [9.82, 8.77, 19.898], [6.989, 4.746, 16.513], [1.794, 5.475, 19.856], [3.131, 7.141, 21.801], [9.775, 1.892, 19.986], [4.246, 1.892, 22.081], [6.91, 0.139, 23.188], [0.366, 1.892, 23.569], [9.498, 1.892, 22.093], [1.66, 3.639, 23.191], [5.838, 0.181, 19.443], [4.376, 0.112, 17.952], [8.38, 7.144, 21.796], [5.61, 5.391, 23.558], [1.66, 7.14, 23.192], [5.657, 7.139, 21.6], [0.409, 7.143, 21.608], [7.441, 6.787, 18.382], [3.13, 0.143, 21.794], [5.046, 5.409, 19.825], [0.022, 7.542, 14.23], [1.665, 0.14, 23.193], [4.879, 3.264, 17.683], [5.734, 7.256, 19.324], [6.997, 1.786, 19.854], [1.769, 1.846, 19.68], [4.448, 1.932, 19.885], [0.363, 5.395, 23.56], [5.04, 9.563, 15.094], [8.053, 5.393, 23.611], [4.244, 5.39, 22.083], [8.694, 5.276, 17.795], [5.614, 1.893, 23.555], [4.462, 8.937, 19.955], [1.895, 8.916, 19.877], [4.612, 7.594, 14.841], [9.746, 5.386, 19.769], [8.383, 0.14, 21.802], [0.409, 0.14, 21.612], [5.658, 0.14, 21.602], [8.554, 8.7, 18.164], [9.494, 5.394, 22.087], [7.024, 0.172, 15.666], [5.078, 9.862, 11.482], [0.115, 9.108, 16.135], [1.079, 7.324, 16.038], [2.529, 9.617, 11.611], [9.963, 7.046, 17.71], [8.715, 3.433, 14.611], [5.317, 2.017, 15.329], [1.959, 0.032, 17.918], [9.995, 6.831, 12.14], [1.481, 10.498, 14.185], [6.948, 3.48, 10.532], [1.539, 2.155, 12.594], [2.644, 8.03, 15.4], [3.522, 0.778, 14.772], [4.437, 5.444, 15.469], [3.164, 9.014, 18.42], [5.463, 3.986, 15.902], [6.384, 6.899, 14.196], [4.581, 7.792, 17.737], [8.129, 2.152, 16.259], [-0.092, 9.614, 14.348], [3.228, 3.962, 11.852], [8.88, 10.651, 14.267], [9.54, 0.114, 18.151], [0.12, 2.772, 14.774]]}, "run_times": ["melt and quench of 2 cells with the learned potential PET-MAD, 64 runs (170 atoms): 2,594 to 6,460 s each on 4 vCPUs (AMD EPYC, Intel Xeon).", "r²SCAN relaxation, 128 runs (170 atoms): 470 to 13,228 s each on 16 vCPUs (AMD EPYC, Intel Xeon).", "HSE06 single point, 4 runs (170 atoms): 803 to 1,091 s each on 16 vCPUs (AMD EPYC)."]}